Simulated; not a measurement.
{"formula": "RuPtCuSi", "space_group": "F-43m", "property": "orbital make-up of the electronic states", "method": {"name": "r²SCAN, with Löwdin's projections of the states", "program": "our DFT code", "known_error": "In our tests on 61 crystals, our DFT code and VASP agreed within 0.05 eV on a centre and 1 point on a share nine times in ten, but another choice of orbitals often changes a share by 10 to 60% of itself, and typically moves a centre by 0.1 eV, or by 0.3 for an early metal's d and 0.7 for a metal's p."}, "notes": ["Our DFT code projects the states on free atoms' orbitals, made orthogonal by Löwdin's method, and our own script averages over energy, so counts and shares are approximate.", "A shell's centre is the mean energy of the middle 80% of its filled states, over all its element's atoms, and its marks are the means around their 10% and 90% points. Its count includes its share of the bonds, so a formally empty shell has one too.", "Energies are from the Fermi level, and states are counted down to −12 eV, or −17 for Si 3p. A shell may have gaps between its marks, so its centre is a mean and needn't be a level. Weight in a distant band can pull a mark far out, and the centre too.", "Densities of states are of both spins, and are converged to about 5%, except beside narrow peaks and in dips. Those at the Fermi level are averaged over about 0.1 eV, so beside a steep edge they take in its tail.", "The rest of the states lies in shells that aren't named, such as most elements' outer s, or in no orbital, as between the atoms. Most metals' empty p shells aren't projected on, so their neighbours' counts and shares take in part of that weight.", "These states are calculated without spin–orbit coupling, which would split Pt 5d."], "structure": {"cell": {"a": 5.897}, "sites": [["Ru", "4a", 0, 0, 0], ["Pt", "4b", 0.5, 0.5, 0.5], ["Cu", "4c", 0.25, 0.25, 0.25], ["Si", "4d", 0.75, 0.75, 0.75]], "relaxed_in": "r²SCAN", "starting_structure": "a calculated one from the Alexandria database"}, "values": {"filled_shells": {"Ru 4d": {"electrons_per_atom": 7.6, "centre_eV": -2.6, "lower_mark_eV": -6.1, "upper_mark_eV": -0.5}, "Pt 5d": {"electrons_per_atom": 9.0, "centre_eV": -4.45, "lower_mark_eV": -6.6, "upper_mark_eV": -1.6}, "Cu 3d": {"electrons_per_atom": 9.7, "centre_eV": -2.8, "lower_mark_eV": -4.9, "upper_mark_eV": -1.2}, "Si 3p": {"electrons_per_atom": 2.8, "centre_eV": -5.21, "lower_mark_eV": -7.6, "upper_mark_eV": -1.8}}, "states_at_the_fermi_level_per_eV_per_atom": 0.33, "mean_states_per_eV_per_atom_in_ranges_from_the_fermi_level": {"−1.5 to 0 eV": 0.83, "−0.3 to 0 eV": 0.43, "0 to 0.3 eV": 0.28, "0 to 1.5 eV": 0.38}, "shares_at_the_fermi_level_percent": {"Ru 4d": 53, "Pt 5d": 15, "Cu 3d": 13, "Si 3p": 8, "the rest": 11}, "states_at_the_fermi_level_per_eV_per_atom_of_its_element": {"Ru 4d": 0.69, "Pt 5d": 0.2, "Cu 3d": 0.17, "Si 3p": 0.098}}, "ground_state": {"method": "r²SCAN", "program": "our DFT code", "energy_above_hull_meV_per_atom": 87, "magnetic_order": "none"}, "notes_on_the_results": {"notes": ["Within 1.5 eV of the Fermi level the density of states, per eV and atom and averaged over about 0.1 eV, is highest (1.33) at −0.95 eV. It stays above half of that from −1.28 to −0.28 eV. Within 1.5 eV of the Fermi level it is lowest (0.18) at +0.55 eV."]}, "run_times": {"this_property": ["Our DFT code, r²SCAN single point with density of states (4 atoms, 10×10×10 k-mesh, 19×19×19 k-mesh for the density of states): 24 s on 4 vCPUs (Intel Xeon)."]}}